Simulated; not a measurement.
{"material": "amorphous Ge₂₄Te₇₆", "nominal_atomic_percent": {"Ge": 24.0, "Te": 76.0}, "how_its_cells_were_made": "A learned potential (a NEP) cooled 6 melts of about 100 atoms (starting temperature 1200 K) at 0.7 K/ps, under 0.3 GPa, and another, PET-MAD, annealed them. VASP, in r²SCAN+rVV10 without spin, then relaxed each glass's atoms and volume at 0 K. The melts were cooled under a load, which was chosen to bring six trial glasses near their measured densities. So fast a quench leaves more disorder than a real glass has, and the composition may really crystallise or unmix.", "cells": 6, "density": {"method": "The volume that VASP's r²SCAN+rVV10 gave after the learned potential's quench.", "known_error": "It was about 4% under the measured density in 32 chalcogenide glasses and films.", "g_per_cm3": 5.32}, "thermal_conductivity": {"method": "Calculated by the harmonic theory of Allen and Feldman, in r²SCAN+rVV10 without spin, by our plane-wave PAW DFT code. That relaxed each cell's atoms again at its volume, to 0.003 eV/Å, and found its force constants by perturbation theory, at 300 eV and Γ. They were interpolated to 4×4×4 wavevectors, with the long-ranged forces of the Born charges. Those forces are left out in cells 1, 3, 4 and 6, and the levels there are smeared by 0.05 eV. A mode's diffusivity sums its couplings to the others by the heat flux, and we gave that sum's delta function a Gaussian's standard deviation of 0.27 meV, which is four spacings of the lower half of the modes. The modes have Bose–Einstein statistics, and the structure is frozen at every temperature. Anharmonicity, the long free paths of sound waves, any electrons' heat and a film's interfaces are left out.", "known_error": "It usually reads low, and it failed its check on changes. For about 35 chalcogenide glasses and films at room temperature, it gave a median of about 0.75 of the measured value, and 0.6 to 1.15 for eight in ten. Most bulk selenides read about 0.7, as did Ge₂Sb₂Te₅, the best-measured film, while one laboratory's films and two Te-rich glasses mostly read high. It followed the changes among bulk Ge–Ga–Se glasses, but among like tellurides it did worse than assuming none. Other temperatures are unchecked, and many such glasses soften or crystallise below 600 K.", "numerical_tests": "In tests on about ten chalcogenide cells, another k-point moved the value at 300 K by up to 4%, and the recommended 500 eV by about 1% at most. Leaving out the Born charges' forces lowered it by 2 to 6%. VASP's force constants, with our own sum, gave 7% more in one cell. Twice the atoms moved GeSe₂'s by −1 ± 3%.", "cautions": ["Some of these results are doubtful; see the notes after them."], "at_300_k_w_per_m_k": 0.123, "its_standard_error_over_the_cells": 0.003, "by_cell_at_300_k_w_per_m_k": {"1": 0.127, "2": 0.121, "3": 0.118, "4": 0.127, "5": 0.135, "6": 0.113}, "thermal_diffusivity_at_300_k_mm2_per_s": 0.11, "by_temperature_w_per_m_k": {"100 K": 0.117, "150 K": 0.121, "200 K": 0.122, "250 K": 0.123, "300 K": 0.123, "400 K": 0.124, "500 K": 0.124, "600 K": 0.124}, "notes_on_the_results": {"cautions": ["In cell 1, some interpolated modes away from Γ are imaginary, and are left out.", "Cell 4: Its response to a field was very uneven, or off by over 10% by the program's estimate, so it was run again without the field."]}}, "minimum_thermal_conductivity": {"method": "Cahill and Pohl's formula, for comparison, with the speeds of sound from Voigt's averages of VASP's r²SCAN+rVV10 elastic constants. For those a learned potential proposed how the ions follow a strain.", "known_error": "It reads high. For about 35 chalcogenides, the value at 300 K was a median 1.3 times the measured one, and 1.1 to 2.1 for eight in ten. Such cells' Young's moduli average about 14% under the measured ones, so the speeds are probably a little low.", "longitudinal_and_transverse_speeds_km_per_s": [2.13, 1.15], "at_300_k_w_per_m_k": 0.22, "at_high_temperature_w_per_m_k": 0.23}, "thermodynamics": {"method": "Our harmonic sums over the same r²SCAN+rVV10 modes of our DFT code, at constant volume.", "known_error": "They weren't checked against measurements. They leave out anharmonicity, expansion, the glass transition and the configurational entropy.", "heat_capacity_j_per_g_k": {"100 K": 0.175, "150 K": 0.196, "200 K": 0.205, "250 K": 0.209, "300 K": 0.212, "400 K": 0.214, "500 K": 0.216, "600 K": 0.216}, "vibrational_entropy_at_300_k_j_per_k_and_mole_of_atoms": 48.5, "zero_point_energy_mev_per_atom": 19.5}, "vibrations": {"method": "Our sums over the same harmonic r²SCAN+rVV10 modes and Allen–Feldman diffusivities of our DFT code, with the cells pooled. A participation ratio is 1 where all atoms share a mode's energy equally.", "known_error": "They weren't checked against measurements. In four cells of various glasses, VASP's wavenumbers agreed within about 5 cm⁻¹ (root mean square). So small a cell describes the lowest band poorly, and overstates a localised mode's participation ratio.", "columns": ["per cent of the modes", "their mean diffusivity in mm²/s", "per cent of the conductivity at 300 K", "their mean participation ratio at Γ", "per cent of the infrared intensity at Γ, by the Born charges of cells 2 and 5"], "by_wavenumber_per_cm": {"0 to 20": [4.0, 0.423, 16.0, 0.4, 0.8], "20 to 40": [12.8, 0.242, 29.1, 0.45, 5.9], "40 to 60": [15.8, 0.172, 25.4, 0.46, 8.5], "60 to 80": [16.1, 0.119, 17.9, 0.44, 12.2], "80 to 100": [9.4, 0.07, 6.1, 0.3, 8.9], "100 to 120": [4.5, 0.022, 0.9, 0.12, 9.6], "120 to 140": [7.3, 0.021, 1.4, 0.15, 8.6], "140 to 160": [6.1, 0.018, 1.0, 0.11, 7.4], "160 to 180": [5.6, 0.01, 0.5, 0.08, 7.5], "180 to 200": [4.2, 0.009, 0.3, 0.06, 7.2], "200 to 220": [6.1, 0.013, 0.7, 0.08, 12.7], "220 to 240": [6.3, 0.012, 0.6, 0.07, 8.0], "240 to 260": [1.6, 0.006, 0.1, 0.05, 2.5], "260 to 280": [0.2, 0.0, 0.0, 0.03, 0.2], "280 to 300": [0.1, 0.0, 0.0, 0.03, 0.0]}}, "run_times": ["r²SCAN+rVV10 relaxation, perturbation theory and Allen–Feldman sums in our DFT code, 4 runs (100 atoms): 2,943 to 3,569 s each on 16 vCPUs (AMD EPYC).", "r²SCAN+rVV10 relaxation, perturbation theory with a field and Allen–Feldman sums in our DFT code, 3 runs (100 atoms): 2,388 to 3,374 s each on 16 vCPUs (AMD EPYC)."]}